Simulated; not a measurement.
{"material": "amorphous Nb₅₀Ti₅₀ oxide", "family": "optical oxide films and glasses", "design": {"base": "Nb", "second": "Ti", "second_percent": 50, "third": null, "third_percent": 0, "fourth": null, "fourth_percent": 0}, "nominal_atomic_percent": {"Nb": 15.38, "O": 69.23, "Ti": 15.38}, "method": "The learned potential PET-MAD-S 1.6 cooled 6 melts of about 104 atoms (starting temperature 3200 to 3800 K) at 69 to 83 K/ps, with its pressure corrected to DFT's, to 45% of their starting temperature, and then to 300 K in a few ps. r²SCAN+rVV10 then relaxed each glass's atoms and volume at 0 K. Springs kept the hot anions from pairing. So fast a quench leaves more disorder than a real glass has, and the composition may really crystallise or unmix. VASP then calculated the cells in r²SCAN+rVV10 at one k-point, without spin. A cell counts as relaxed if no force is over 0.15 eV/Å. A learned potential proposes how the ions follow a strain or a field, and directions in which it slides are pinned. That can leave one cell's modulus a fifth too high. The moduli are Voigt's averages, an upper bound. Neighbours are counted within 1.32 times the cation's usual distance to its three nearest anions, and their means are over the cations. The mean bond length averages each kind of bond's median. The formation energy is from the elements' crystals and molecules, whose runs had their own cutoff and k-meshes, with no correction. The electrons' responses are plain r²SCAN's. The spectrum is of independent electrons on a finer mesh, with the empty bands raised by HSE06's shift. Tauc's line is fitted where α is 30,000 to 200,000 per cm, and no gap is given where it ends well below the cells' lowest transitions. The index is at 633 nm, from ε∞ in a finite field, with that spectrum's dispersion.", "check_against_measurements": {"summary": "Against measurements on dense films and bulk glasses of oxides and oxynitrides, this method's mean error, and its root-mean-square error in a change, were: density 1% low and 5% (45 cases); Young's modulus 18% low and 21% (29 cases); index 1% high and 3% (34 cases); dielectric constant κ 3% low and 37% (76 cases); Tauc gap 13% low and 23% (31 cases, and 1 with no value). Over amorphous materials of all sorts, they were 1% high and 2% for 50 bond lengths, and 1% high and 13% for 53 coordination numbers. No formation energy or thermal conductivity was compared.", "properties": {"density": {"bar": "met", "least_change_taken_as_resolved": "12%"}, "Young's modulus": {"bar": "missed, with an error in a change of 21% (23% among films), against a bar of 11% and 64% for predicting no change", "least_change_taken_as_resolved": "26%"}, "refractive index": {"bar": "missed, with an error in a change of 4.1% among films, against a bar of 3.5% and 19% for predicting no change", "least_change_taken_as_resolved": "7%"}, "dielectric constant κ": {"bar": "missed, with an error in a change of 37% (45% among films), against a bar of 15% and 90% for predicting no change", "least_change_taken_as_resolved": "57%"}, "Tauc gap": {"bar": "missed, with an error in a change of 23%, against a bar of 9% and 39% for predicting no change", "least_change_taken_as_resolved": "26%"}, "mean bond length": {"bar": "missed, with an error in a change of 2.7% among films, against a bar of 2% and 22% for predicting no change", "least_change_taken_as_resolved": "4%"}, "mean coordination number": {"bar": "missed, with an error in a change of 13% (15% among films), against a bar of 10% and 69% for predicting no change", "least_change_taken_as_resolved": "17%"}}}, "density_g_per_cm3": {"mean": 4.281, "standard_error": 0.069, "cells": 6}, "youngs_modulus_gpa": {"mean": 96.154, "standard_error": 3.117, "cells": 6}, "refractive_index": {"mean": 2.312, "standard_error": 0.03, "cells": 4}, "static_dielectric_constant": {"mean": 27.968, "standard_error": 1.87, "cells": 4}, "tauc_gap_ev": {"mean": 4.038, "standard_error": 0.041, "cells": 4}, "mean_coordination": {"mean": 5.604, "standard_error": 0.039, "cells": 6}, "mean_bond_length_angstrom": {"mean": 1.95, "standard_error": 0.004, "cells": 6}, "formation_energy_ev_per_atom": {"mean": -3.045, "standard_error": 0.001, "cells": 6}, "reuss_lower_bound_on_youngs_modulus_gpa": 87.943, "neighbours": {"Nb": {"O": {"number": 5.833, "median_distance_angstrom": 1.978}}, "O": {"Nb": {"number": 1.296, "median_distance_angstrom": 1.978}, "Ti": {"number": 1.194, "median_distance_angstrom": 1.92}}, "Ti": {"O": {"number": 5.375, "median_distance_angstrom": 1.92}}}, "spectrum": {"note": "Near and below the gap it includes the defect states that so fast a quench leaves.", "photon_energy_ev": [3.0, 3.5, 4.0, 4.5, 5.0, 5.5, 6.0, 6.5, 7.0], "epsilon_2": [0.0, 0.0, 0.009, 1.131, 4.016, 6.432, 6.819, 6.331, 5.827]}, "notes_on_the_results": {"remarks": ["HSE06's highest filled and lowest empty levels at Γ, which may be a defect's, lie 4.16, 4.06, 4.23, 4.11 eV apart in the cells. It puts the six levels on each side of the gap 1.11 eV further apart, on average, than r²SCAN does.", "Tauc's line is fitted to the cells' mean r²SCAN spectrum of independent electrons, raised by that much, where α is 30,000 to 200,000 cm⁻¹. α first reaches 10,000 cm⁻¹ at 4.20 eV and 100,000 cm⁻¹ at 4.55 eV.", "The cells' own indices are 2.300, 2.380, 2.236, 2.328, and those cells' mean density is 4.245 g/cm³."]}, "run_times": ["melt and quench on the learned potential PET-MAD-S 1.6 (with VASP's single points, to correct its pressure), 6 runs (104 atoms): 4,145 to 6,263 s each on 4 vCPUs (AMD EPYC, Intel Xeon).", "r²SCAN+rVV10 relaxation in VASP, 6 runs (104 atoms): 454 to 1,644 s each on 16 vCPUs (AMD EPYC, Intel Xeon).", "r²SCAN response to a field in VASP, 4 runs (104 atoms): 1,837 to 4,402 s each on 16 vCPUs (AMD EPYC, Intel Xeon).", "r²SCAN response to a field in VASP (again, by damped steps, as the Born charges had missed their sum rule) (104 atoms): 4,666 s on 16 vCPUs (AMD EPYC).", "r²SCAN+rVV10 force constants in VASP, 4 runs (104 atoms): 670 to 1,038 s each on 16 vCPUs (AMD EPYC, Intel Xeon).", "r²SCAN+rVV10 elastic constants in VASP, 6 runs (104 atoms): 879 to 4,014 s each on 16 vCPUs (AMD EPYC, Intel Xeon).", "HSE06 levels in VASP, 4 runs (104 atoms): 205 to 499 s each on 16 vCPUs (AMD EPYC, Intel Xeon).", "r²SCAN optical spectrum in VASP, 4 runs (104 atoms): 530 to 1,083 s each on 16 vCPUs (AMD EPYC, Intel Xeon)."]}